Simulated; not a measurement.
{"formula": "BaGeTeO6", "space_group": "P-6c2", "property": "point defect", "of": {"defect": "interstitial Te"}, "method": {"name": "HSE06 supercell at one k-point, with the atoms held where r²SCAN left them after a search in PBEsol, and corrected for its size", "program": "VASP 6.6.1, with our DFT code for the band gap and the permittivities, and pydefect 0.10.1 for the correction", "known_error": "This sort of defect wasn't checked systematically, but donors' levels deeper than 0.1 eV were 0.3 eV from measured ones on average, and anion vacancies' 0.5 eV."}, "notes": ["Charges from +4 to 0 were calculated, in a supercell of 72 atoms whose images lie 10.2 Å apart. There, at one mean-value k-point, away from Γ, VASP relaxed 19 defect structures with PBEsol, and then, with r²SCAN, the best at each charge that the defect held. A relaxation stops, often at its first step in the second functional, once it is predicted to gain under 4 meV more in the first or 8 meV in the second, and that gain is counted. One that runs out of steps may have up to 50 meV left. The size correction (after Kumagai and Oba) uses a static permittivity of 7.7 to 9.7 by axis.", "Each charge's spin was chosen at a k-point that splits degenerate levels, and in PBEsol unless another came close there, so a higher one may be the true one. Only its likeliest places were calculated, so a lower one may have been missed. Only the nearest neighbours are listed, so longer bonds may be left out.", "The remaining notes are on the crystal's structure and ground state.", "The gap in r²SCAN is typically 20 to 30% too narrow, by our tests."], "caution": "Some of these results are doubtful; see the notes after them.", "values": {"host_band_gap_eV": 4.95, "stable_charges": null, "transition_levels": [{"charges": "+4/+3", "above_valence_band_eV": 0.87, "below_conduction_band_eV": 4.08}, {"charges": "+3/+2", "above_valence_band_eV": 1.19, "below_conduction_band_eV": 3.75}, {"charges": "+2/+1", "above_valence_band_eV": 3.03, "below_conduction_band_eV": 1.91}, {"charges": "+1/0", "above_valence_band_eV": 3.06, "below_conduction_band_eV": 1.89}]}, "structure": {"cell": {"a": 5.109, "c": 11.669}, "sites": [["Ba", "2b", 0, 0, 0.25], ["Ge", "2c", "1/3", "2/3", 0], ["Te", "2e", "2/3", "1/3", 0], ["O", "12l", 0.0039, 0.3885, 0.093]], "relaxed_in": "r²SCAN", "starting_structure": "a calculated one from the Open Quantum Materials Database"}, "ground_state": {"method": "r²SCAN", "program": "our DFT code", "energy_above_hull_meV_per_atom": 0, "magnetic_order": "none"}, "notes_on_the_results": {"notes": ["VASP then ran HSE06 on five of the defect's structures and on the perfect cell, with the atoms held. Those are the states that were stable in r²SCAN or might become so, and the hybrid hasn't tested any other charge. The valence-band top is the perfect cell's highest level, moved by r²SCAN's step from its k-point to the true top, and the gap of 4.9 eV is HSE06's by our DFT code. These values leave out spin–orbit coupling, which hardly changes the ground state's gap.", "The study in r²SCAN has these doubts. A separate search, for the crystal's doping limits, found this defect lower, with a formation energy at the valence-band top of −5.34 eV at a charge of +6 and −4.55 eV at +5. So which charges are stable isn't settled, nor is any level or energy that this undercuts. The hybrid ran only on its structures, so a level beside a charge of +6 and +5 isn't settled here either.", "As the Fermi level rises through the gap, the defect's charge seems to go from +4 to +3, then +2, then +1, then 0. (+4/+3) lies 0.87 eV above the valence-band top and 4.08 eV below the conduction-band bottom. (+3/+2) lies 1.19 eV above the valence-band top and 3.75 eV below the conduction-band bottom. (+2/+1) lies 3.03 eV above the valence-band top and 1.91 eV below the conduction-band bottom. (+1/0) lies 3.06 eV above the valence-band top and 1.89 eV below the conduction-band bottom. No negative state was found to be stable in the gap.", "Counting from the valence-band top, the study from r²SCAN's energies, in the same gap, has (+4/+3) at 0.94 eV; (+3/+2) at 1.32 eV; (+2/+1) at 2.92 eV; (+1/0) at 3.14 eV.", "At a charge of +4, it has 6 O at 2.12 to 2.37 Å. At a charge of +3, with one unpaired electron and 65% of the atoms' spin on one Te, it has 4 O at 2.14 to 2.20 Å, and one Ba atom has moved 1.0 Å away from it. At a charge of +2, it has 4 O at 2.19 to 2.28 Å, and one Ba atom has moved 1.0 Å away from it. At a charge of +1, with one unpaired electron and 66% of the atoms' spin on one Te, it has 2 O at 2.15 Å, and one Ba atom has moved 0.9 Å away from it. At a charge of 0, it has 2 O at 2.17 Å, and one Ba atom has moved 1.2 Å away from it.", "No run was made at a negative charge, since the search stops where PBEsol shows no level of the defect's own for more electrons, so such a state isn't ruled out. The search stops at a charge of +4, though the defect has more electrons to lose. So a level may be missing where the Fermi level is low.", "The charge +1 is stable by only 0.02 eV, which is within this method's error, so it may not be stable at all. In the study in r²SCAN, the last hole at a charge of +4 is bound hardly more deeply, if at all, than one that traps itself in the perfect crystal, which gains 0.85 eV with its self-interaction avoided. So it may belong or pass to the host, and that charge may not be stable. HSE06 often makes so wide a gap too narrow, by a few tenths of an eV or, in the widest, by over 2 eV, so levels may lie further from one edge or both than is given, and one just inside the true gap may be missed."]}, "run_times": {"this_property": ["Our DFT code, r²SCAN single point (18 atoms, 50 k-points): 15 s on 4 vCPUs (AMD EPYC).", "Our DFT code, HSE06 single point with band energies (18 atoms, 32 k-points, bands at 1 k-point): 45 s on 16 vCPUs (AMD EPYC).", "Our DFT code, r²SCAN single point with band energies (18 atoms, 108 k-points, bands at 4 k-points): 20 s on 4 vCPUs (AMD EPYC).", "Our DFT code, r²SCAN DFPT Γ-point phonons, permittivity and Born charges with their ground state (18 atoms, 50 k-points, further k-points of its own for the field's response): 74 s on 16 vCPUs (Intel Xeon).", "pydefect, finite-size charge corrections, 23 runs: 2 to 4 s each on 4 vCPUs, summing to 57 s.", "Its runs, timed or not, include those on the perfect crystal, and the semilocal search for the defect's structures."]}}